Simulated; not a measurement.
{"formula": "Cr3Fe2Si2", "space_group": "R3m", "property": "electric field gradients and quadrupole couplings", "method": {"name": "r²SCAN", "program": "dft", "known_error": "In our tests on 74 crystals, none a known magnet or with a U, 83 quadrupole couplings lay typically 10% from the measured ones, but small ones can be far off, and in four salts with nearly degenerate d orbitals Fe's Mössbauer splittings were mostly 1.6 to 3 times too large."}, "notes": ["The gradients are for atoms at rest. Vzz is the tensor's principal value of largest size. A coupling is the size of eQVzz/h, for the isotope's tabulated quadrupole moment Q (Stone, IAEA, INDC(NDS)-0833, 2021). A site's number counts its element's sites in the structure's order.", "The gradients are those of the magnetic state, whose order, uneven filling of the orbitals or slight distortion can give a site a gradient or an asymmetry that the structure's symmetry forbids. Where it makes a site's atoms differ, the largest is given. An NQR line leaves out the hyperfine field of that order, which would split it.", "The remaining notes are on the crystal's structure and ground state.", "r²SCAN puts the magnetic metals Cr, Fe and Co too low in energy beside many of their compounds, so one that has been made can seem unstable, most of all where that element is among its competing phases.", "r²SCAN can give a metal moments that are too large, or that the real one lacks, and can choose the wrong order."], "caution": "Some of these results are doubtful; see the notes after them.", "values": {"sites": {"Cr1": {"Vzz_1e21_V_per_m2": 1.04, "asymmetry": 0.0, "Vzz_axis": "along c (along its bonds to Fe and Si)", "isotope": "53Cr", "quadrupole_coupling_size_MHz": 3.77, "highest_NQR_line_MHz": 1.89}, "Cr2": {"Vzz_1e21_V_per_m2": 0.98, "asymmetry": 0.0, "Vzz_axis": "along c (along its bonds to Fe and Si)", "isotope": "53Cr", "quadrupole_coupling_size_MHz": 3.55, "highest_NQR_line_MHz": 1.78}, "Cr3": {"Vzz_1e21_V_per_m2": 0.69, "asymmetry": 0.0, "Vzz_axis": "along c (along its bonds to Fe and Si)", "isotope": "53Cr", "quadrupole_coupling_size_MHz": 2.48, "highest_NQR_line_MHz": 1.24}, "Fe1": {"Vzz_1e21_V_per_m2": 0.4, "asymmetry": 0.0}, "Fe2": {"Vzz_1e21_V_per_m2": 1.36, "asymmetry": 0.0}, "Si1": {"Vzz_1e21_V_per_m2": 0.86, "asymmetry": 0.0}, "Si2": {"Vzz_1e21_V_per_m2": -0.01}}}, "structure": {"cell": {"a": 3.958, "c": 17.356}, "sites": [["Cr", "3a", 0, 0, 0], ["Cr", "3a", 0, 0, 0.2836], ["Cr", "3a", 0, 0, 0.5717], ["Fe", "3a", 0, 0, 0.1416], ["Fe", "3a", 0, 0, 0.718], ["Si", "3a", 0, 0, 0.4246], ["Si", "3a", 0, 0, 0.8555]], "relaxed_in": "r²SCAN", "starting_structure": "a calculated one from the Open Quantum Materials Database"}, "ground_state": {"method": "r²SCAN", "program": "dft", "energy_above_hull_meV_per_atom": 134, "magnetic_order": "ferrimagnetic"}, "notes_on_the_results": {"notes": ["By Löwdin's projections, Cr1's d orbitals hold 5.21 electrons, and dxy + dx²−y² − (dxz + dyz)/2 − dz² is −0.01, with z along the axis of Vzz; Cr2's d orbitals hold 5.22 electrons, and dxy + dx²−y² − (dxz + dyz)/2 − dz² is −0.02, with z along the axis of Vzz; Cr3's d orbitals hold 5.30 electrons, and dxy + dx²−y² − (dxz + dyz)/2 − dz² is +0.03, with z along the axis of Vzz. These counts move charge from anions to cations, so they compare only between sites with like neighbours, and to about 0.03 electron. A positive imbalance makes Vzz more positive, but uneven p orbitals, which aren't counted, often outweigh it.", "At Fe1, Fe2, Si1 and Si2, a coarser mesh of k-points may change the gradient by up to a quarter, or by 0.04 × 10²¹ V/m² where it is small.", "At Si2 the asymmetry comes out as 0.00. Only Vzz is given as a value, and it shows only that the gradient is near zero, since in a metal so small a one may be mostly the k-mesh's noise."]}, "run_times": {"this_property": ["r²SCAN single point with electric field gradients, 2 runs (7 atoms, spin-polarised): 74 s (2,560 k-points) and 2.0 min (5,324 k-points) on 16 vCPUs (AMD EPYC).", "r²SCAN single point (7 atoms, 1,350 k-points, spin-polarised): 2.5 min on 4 vCPUs (AMD EPYC).", "Together these used 62 vCPU-minutes."]}}